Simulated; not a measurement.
{"formula": "Ba2CaLa", "space_group": "P4mm", "property": "plasma frequency and Fermi velocity", "method": {"name": "r²SCAN", "program": "The DFT code and BoltzTraP2 26.3.1", "known_error": "In our tests on 28 metals, its plasma frequencies missed the measured ones by 13% in the median and were mostly too high, most of all in the magnets Fe and FeSn, at 1.7 and 2.6 times the measured."}, "notes": ["BoltzTraP2 interpolated the bands from 105 irreducible k-points. The sums over the Fermi surface are at 300 K, without spin–orbit coupling. The plasma frequency is Drude's, unscreened. All electrons are taken to have one mean free path λ, which isn't calculated. Correlations that make electrons heavier are left out.", "These are the figures of the magnetic order that is given, and can change much with that order.", "The remaining notes are on the crystal's structure and ground state.", "r²SCAN can give a metal moments that are too large, or that the real one lacks, and can choose the wrong order."], "structure": {"cell": {"a": 4.439, "c": 10.753}, "sites": [["Ba", "1a", 0, 0, 0], ["Ba", "1b", 0.5, 0.5, 0.3265], ["Ca", "1a", 0, 0, 0.5721], ["La", "1b", 0.5, 0.5, 0.7594]], "relaxed_in": "r²SCAN", "starting_structure": "a calculated one from the Alexandria database"}, "values": {"plasma_frequency_eV": 1.14, "rms_fermi_velocity_1e5_m_per_s": 2.82, "resistivity_times_mean_free_path_1e-16_ohm_m2": 112, "lowest_plasma_frequency_eV": 1.14, "highest_plasma_frequency_eV": 1.15, "resistivity_times_mean_free_path_along_best_axis_1e-16_ohm_m2": 108, "resistivity_times_mean_free_path_along_worst_axis_1e-16_ohm_m2": 115, "spin_polarisation_of_current_percent": 16}, "ground_state": {"method": "r²SCAN", "program": "dft", "energy_above_hull_meV_per_atom": 82, "magnetic_order": "ferromagnetic"}, "notes_on_the_results": {"notes": ["The plasma frequency is 1.14 eV in the ab plane and 1.15 along c, with a root mean square of 1.14.", "The resistivity times λ is 115 × 10⁻¹⁶ Ω m² in the ab plane and 108 along c, with a harmonic mean of 112.", "The mean plasma frequency is 0.87 eV for the majority spin and 0.74 eV for the minority spin, which add in squares. In these sums the two spins have 0.17 and 0.16 states per eV and atom, with root-mean-square velocities of 2.98 and 2.63 × 10⁵ m/s. With one relaxation time, the current's spin polarisation is 16%, in favour of the majority spin."]}, "run_times": {"this_property": ["r²SCAN single point with band energies, 3 runs (4 atoms, 1,024 k-points, spin-polarised): from 40 s (bands at 50 k-points) to 54 s (bands at 320 k-points) on 16 vCPUs (Intel Xeon), summing to 2.3 min.", "BoltzTraP2, band interpolation and Boltzmann transport, 2 runs (4 atoms): 4 s (10 bands, 50 irreducible k-points) and 5 s (11 bands, 105 irreducible k-points) on 4 vCPUs (AMD EPYC).", "Together these used 37 vCPU-minutes."]}}